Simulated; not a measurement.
{"step": "AlBrCl2* → AlCl2* + Br*", "face": "Al₃Ta(110)", "about": "Part of a network of reactions for the thermal atomic layer deposition of Al3Ta on itself. The slab was cut from the crystal at rev-vdW-DF2's lattice (a = 3.846, c = 8.550 Å), and is 8.1 Å thick, with its lowest 57% of atoms held and Al outermost. In rev-vdW-DF2 it had the lowest surface energy of 23 endings of 9 low-index faces that aren't polar, each in its smallest cell, at chemical potentials midway between those of the film's equilibria with its two neighbouring solids. In rev-vdW-DF2's tests of this slab with Cl, CO and an adatom, a finer k-mesh than the energies' moved an energy of adsorption by up to 0.01 eV (0.7%), a wider cell (where the site was the same) by 0.01 eV (0.6%), and more held layers by 0.04 eV (2.3%), where the percentages are of those energies' mean size.", "method": "Plane-wave PAW DFT in our DFT code. rev-vdW-DF2 made the structures and vibrations, from starts that learned potentials proposed, and r²SCAN+rVV10, optB88-vdW and RPBE are single points on those structures. optB88-vdW is close kin to rev-vdW-DF2, so their agreement shows little, and RPBE has no dispersion, so it binds large fragments too weakly. A star marks what is adsorbed. Each fragment is alone in its cell on a clean face, where a film that grows is crowded and rough. Energies are electronic, with no zero-point energy unless they say so. The slab is Al66Ta18, with its lowest 48 atoms held, in a cell of 1.40 nm² by 25 Å, with a dipole correction. Its k-mesh is 2×2 shifted for structures and 3×3 for energies, which are extrapolated from a Gaussian smearing of 0.2 eV. Each energy had a search for lower electronic states. rev-vdW-DF2's also tested for a magnet, and the other methods have spin only where it found one. Wavenumbers are with the slab held still, so by the reduced mass the stretch of a bond to one of its atoms is too low, by up to about half where that atom is much the lighter. Reactants and products are each at their lowest found, and apart, from runs that aren't among those timed here. Free molecules and solids were relaxed in rev-vdW-DF2 too, in cells and meshes of their own, and each method has one cutoff for them and the slab. Atoms count as bonded within 1.22 times the sum of their covalent radii plus 0.1 Å, and hollows of different stacking aren't told apart.", "search": "The learned potential PET-MAD began 18 scans and 40 guesses with the bonds half made, and refined the lowest, which it also tried at 24 other places. Another learned potential climbed from 32 copies of the lowest tops. DFT tried 4 of the lowest paths, and a lower one may exist. Moves between sites and conformers are taken to be faster than the step. One calculator jumped between all these structures, which is the likely cause of any warning on its trajectory's energy.", "known_errors": ["Against 15 barriers of small molecules on Ru, Rh, Ir and NiAl, derived from measurements (three are those of functionals that match molecular beams, one of them RPBE), the mean absolute error was 0.41 eV (46% of the mean size) in rev-vdW-DF2, 0.50 (55%) in r²SCAN+rVV10, 0.35 (39%) in optB88-vdW and 0.16 (18%) in RPBE. On average rev-vdW-DF2 put the 7 from the gas 0.56 eV (77%) too low, the 5 splittings on the surface 0.29 eV (31%) too low and the 3 recombinations 0.28 eV (22%) too high. In rev-vdW-DF2, 29 differences between them of over 0.2 eV (0.87 on average) were 58% off, and 86% had the right sign. So rev-vdW-DF2 missed our pass mark (0.2 eV and 25%, with differences under 50% off and 85% right in sign). RPBE met it. Trends between faces are barely tested. No measured case had a halogen, a precursor or a large ligand, or was on Mo or a silicide.", "In all 26 whole reactions that were checked against tabulated enthalpies (of metal halides, carbonyls and RuO₄), all four methods put the way from the gaseous precursor to the film too far uphill, by a mean 1.6 to 1.9 eV a molecule (47% to 57% of the mean size). Their spread doesn't show this error, and how it's shared among the steps is unknown.", "A random 162 steps were searched again on PET-MAD alone, about three times as hard and from another seed. In rev-vdW-DF2 its top was over 0.1 eV lower (about 14% of a typical barrier) in 24, and that much higher in 11. Only 10 of the lower ones were converged saddles that lead to the products, and those were at most 0.5 eV lower.", "As a test of the program alone, VASP made r²SCAN+rVV10 single points on the same structures for 1099 steps of smaller fragments without spin. Its barriers differed from our DFT code's by a mean 0.004 eV (0.6% of their mean size), and by at most 0.03."], "outcome": "The top is a saddle that was converged on DFT's forces, with a negative curvature along its mode. DFT relaxations from its two sides gave the structures before and after it. Those could stop at 0.05 eV/Å, so either may be a shelf and no true minimum.", "top_above_the_reactants_eV": {"rev-vdW-DF2": 0.48, "r²SCAN+rVV10": 0.57, "optB88-vdW": 0.47, "RPBE": 0.38, "range": "0.19 eV, 40% of their mean size (0.10 eV without RPBE)"}, "top_above_the_free_molecule_eV": {"rev-vdW-DF2": -1.88, "r²SCAN+rVV10": -1.92, "optB88-vdW": -1.88, "RPBE": -1.09, "range": "0.83 eV, 49% of their mean size (0.04 eV without RPBE)", "signs": "agree"}, "reaction_energy_eV": {"rev-vdW-DF2": 0.41, "r²SCAN+rVV10": 0.48, "optB88-vdW": 0.42, "RPBE": 0.3, "range": "0.18 eV, 45% of their mean size (0.07 eV without RPBE)", "signs": "agree"}, "rates": {"about": "By transition-state theory, at kT/h over the highest in free energy of the top and the two sides, with no tunnelling, diffusion or count of equivalent paths. Where two fragments meet, a constant is per site, and is to be multiplied by both coverages. The adsorbate's atoms vibrate harmonically on a rigid slab, with imaginary modes and those under 50 cm⁻¹ raised to that, which understates the entropy of what is loosely bound.", "°C": [200, 300, 400], "forward": {"rev-vdW-DF2_zero_point_change_to_the_top_eV": -0.01, "rev-vdW-DF2_prefactor_over_the_top_at_300_°C_per_s": "8.3e+12", "log10_rate_constant_per_s": {"rev-vdW-DF2": [7.9, 8.8, 9.4], "r²SCAN+rVV10": [7.0, 8.1, 8.8], "optB88-vdW": [8.0, 8.9, 9.5], "RPBE": [9.0, 9.7, 10.2], "range": [2.0, 1.6, 1.4], "range_without_RPBE": [1.0, 0.8, 0.7]}}, "backward": {"rev-vdW-DF2_zero_point_change_to_the_top_eV": 0.0, "rev-vdW-DF2_prefactor_over_the_top_at_300_°C_per_s": "1.3e+12", "log10_rate_constant_per_s": {"rev-vdW-DF2": [11.3, 11.5, 11.6], "r²SCAN+rVV10": [11.2, 11.4, 11.5], "optB88-vdW": [11.6, 11.7, 11.7], "RPBE": [11.3, 11.4, 11.5], "range": [0.4, 0.3, 0.2], "range_without_RPBE": [0.4, 0.3, 0.2]}}, "from_the_gas": {"about": "Of an ideal gas that is trapped at every collision, and then either leaves or takes this step, on 15 sites a nm².", "collisions_per_site_and_s_at_10_Pa": [6100.0, 5500.0, 5100.0], "log10_chance_per_collision": {"rev-vdW-DF2": [0.0, 0.0, 0.0], "r²SCAN+rVV10": [0.0, 0.0, 0.0], "optB88-vdW": [0.0, 0.0, 0.0], "RPBE": [0.0, 0.0, 0.0], "range": [0.0, 0.0, 0.0], "range_without_RPBE": [0.0, 0.0, 0.0]}}}, "in_rev-vdW-DF2": {"apart": {"AlBrCl2*": "Al to 4 Al and 1 Ta; Cl to 1 Al (×2)", "AlCl2*": "Al to 4 Al and 1 Ta; Cl to 1 Al", "Br*": "Br to 2 Al"}, "along_the_path": {"before": {"eV_against_the_top_on_the_structures_mesh": -0.41, "parting_Al1–Br2_Å": 2.51, "bonded": "Al to 4 Al and 1 Ta; Br to 1 Al; Cl to 1 Al (×2)"}, "top": {"eV_against_the_top_on_the_structures_mesh": 0.0, "parting_Al1–Br2_Å": 4.94, "bonded": "Al to 4 Al and 1 Ta; Br to 1 Al; Cl to 1 Al (×2)"}, "after": {"eV_against_the_top_on_the_structures_mesh": -0.12, "parting_Al1–Br2_Å": 6.0, "bonded": "Al to 4 Al and 1 Ta; Br to 2 Al; Cl to 1 Al (×2)"}}, "at_the_top": {"bonds_to_the_slab_Å": {"Al1–Ta(s)": [2.6], "Al1–Al(s)": [2.91, 2.92, 2.95, 2.96], "Br2–Al(s)": [2.37], "Cl3–Al(s)": [2.63], "Cl4–Al(s)": [2.8]}, "own_bonds_Å": {"Al1–Cl3": 2.22, "Al1–Cl4": 2.19}, "bader_charge_e": -1.17, "bader_charges_e": {"Al1": 1.28, "Br2": -0.78, "Cl3": -0.84, "Cl4": -0.83}, "work_function_eV": {"clean": 4.01, "with_it": 4.66}, "d_band_centre_of_the_bonded_atoms_when_clean_eV": 0.47, "largest_move_of_a_slab_atom_Å": 0.21, "wavenumbers_cm-1": "15i 36 37 51 55 115 124 150 169 201 414 448", "structure_Å": "Al1 0.00 0.00 1.37; Br2 -4.26 2.19 2.57; Cl3 1.21 1.42 2.57; Cl4 -1.14 -1.33 2.68; Ta(s) 0.01 -0.01 -1.24; Al(s) 1.41 -2.19 -0.03; Al(s) -1.37 2.19 -0.07; Al(s) -1.40 -2.19 0.03; Al(s) 1.43 2.18 0.06; Al(s) -4.06 2.13 0.21"}}, "notes": ["No barrier was sought between the gas and its adsorbed state."], "run_times": ["a search for a fragment's poses with the learned potential PET-MAD (88 atoms): 452 s on 16 vCPUs (AMD EPYC).", "a search for a step's saddles with the learned potential PET-MAD (88 atoms): 650 s on 16 vCPUs (AMD EPYC).", "rev-vdW-DF2 search for a saddle and its ends in our DFT code, with the learned potential PET-MAD choosing the steps, 2 runs (88 atoms): 504 to 1,579 s each on 16 vCPUs (AMD EPYC, Intel Xeon).", "rev-vdW-DF2 relaxation of a slab in our DFT code (84 atoms): 35 s on 16 vCPUs (AMD EPYC).", "rev-vdW-DF2 single point on a slab in our DFT code, with a search for lower electronic states, 3 runs (84 to 88 atoms): 18 to 240 s each on 16 vCPUs (AMD EPYC).", "r²SCAN+rVV10 single point on a slab in our DFT code, with a search for lower electronic states, 2 runs (84 to 88 atoms): 126 to 232 s each on 16 vCPUs (AMD EPYC, Intel Xeon).", "optB88-vdW single point on a slab in our DFT code, with a search for lower electronic states, 2 runs (84 to 88 atoms): 29 to 156 s each on 16 vCPUs (AMD EPYC, Intel Xeon).", "RPBE single point on a slab in our DFT code, with a search for lower electronic states, 2 runs (84 to 88 atoms): 28 to 50 s each on 16 vCPUs (AMD EPYC).", "searches for saddles and their ends with a learned potential, and not DFT (88 atoms): 38 s on one shared H100.", "rev-vdW-DF2 force constants of an adsorbate by finite differences in our DFT code (88 atoms): 368 s on 16 vCPUs (AMD EPYC)."]}